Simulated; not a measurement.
{"formula": "Pd2Zn", "space_group": "I4/mmm", "property": "electric field gradients and quadrupole couplings", "method": {"name": "r²SCAN", "program": "our DFT code", "known_error": "In our tests on 74 crystals, 83 quadrupole couplings of various elements lay typically 10% from the measured ones, and within 25% four times in five, though small ones can be far off."}, "notes": ["The gradients are for atoms at rest. Vzz is the tensor's principal value of largest size. A coupling is the size of eQVzz/h, for the isotope's tabulated quadrupole moment Q (Stone, IAEA, INDC(NDS)-0833, 2021).", "The gradient at Pd is what is left of large parts that cancel. In our repeats of gradients over 0.3 × 10²¹ V/m² that passed our other checks, our DFT code's and VASP's sizes differed by over a quarter at 3 of 36 sites of Pd and 12 of 55 of Pt."], "caution": "Some of these results are doubtful; see the notes after them.", "values": {"sites": {"Pd": {"Vzz_1e21_V_per_m2": 1.55, "asymmetry": 0.0, "isotope": "105Pd", "quadrupole_coupling_size_MHz": 24.8, "highest_NQR_line_MHz": 7.44}, "Zn": {"Vzz_1e21_V_per_m2": -0.87, "asymmetry": 0.0, "Vzz_axis": "along c", "isotope": "67Zn", "quadrupole_coupling_size_MHz": 2.56, "highest_NQR_line_MHz": 0.767}}}, "structure": {"cell": {"a": 2.894, "c": 10.207}, "sites": [["Pd", "4e", 0, 0, 0.3447], ["Zn", "2a", 0, 0, 0]], "relaxed_in": "r²SCAN", "starting_structure": "a calculated one from the Alexandria database"}, "ground_state": {"method": "r²SCAN", "program": "our DFT code", "energy_above_hull_meV_per_atom": 13, "magnetic_order": "none"}, "notes_on_the_results": {"notes": ["At Pd, a coarser mesh of k-points may change the gradient by up to a quarter, or by 0.04 × 10²¹ V/m² where it is small.", "The remaining notes are on the crystal's structure and ground state.", "The crystal lies 13 meV per atom above another structure of this formula, one from the Materials Project in space group Pnma."]}, "run_times": {"this_property": ["Our DFT code, r²SCAN single point with electric field gradients (3 atoms, 24,696 k-points): 15 s on 16 vCPUs (AMD EPYC).", "Our DFT code, r²SCAN single point with electric field gradients (3 atoms, 9,216 k-points): 19 s on 4 vCPUs (AMD EPYC).", "Together these used 5.3 vCPU-minutes."]}}